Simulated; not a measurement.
{"formula": "La2Ag3Zn4Al", "space_group": "P-4m2", "property": "relaxed structure and formation energy", "method": {"name": "r²SCAN", "program": "dft", "known_error": "On alloys and other crystals with few anions or none in our tests, it missed measured formation enthalpies by 0.05 eV per atom and volumes by 1.5% on average. Its competing phases and elements may have used any of our builds. Put on one zero, their energies agreed within 0.13 meV per atom in nine of ten, but about one magnetic run in fifty ended in another state."}, "notes": ["The hull is built from a list of measured and predicted phases of these elements, in the same method. Most of those were relaxed by a learned potential and then loosely by DFT, which in a few left the potential's cell as it was.", "In our tests the cohesive energies of 22 transition metals missed by 0.4 eV per atom on average, and a compound carries its elements' errors in proportion.", "The states at the Fermi level are averaged over about 0.1 eV.", "A label such as Ag1 counts that element's sites, in the structure's order.", "The formation energy is relative to double hcp La, fcc Ag, hcp Zn and fcc Al.", "Our list of phases has no other structure of this formula, so none was compared."], "values": {"formation_energy_eV_per_atom": -0.296, "energy_above_hull_meV_per_atom": 61, "cohesive_energy_eV_per_atom": 2.89, "band_gap_eV": 0.0, "states_at_fermi_level_per_eV_per_atom": 0.67, "unenhanced_sommerfeld_coefficient_mJ_per_K2_per_mol_of_atoms": 1.59, "density_g_per_cm3": 7.11, "volume_Å3_per_atom": 20.78, "magnetic_order": "none", "dimensions_of_bonding": 3, "is_polar": false, "nearest_neighbours_Å": {"Ag–Zn": 2.59, "Zn–Al": 2.61, "La–Zn": 3.32}, "neighbours": {"La": "8 Zn (4 at 3.32 and 4 at 3.53 Å), 6 Ag (4 at 3.33 and 2 at 3.49 Å) and 2 Al at 3.49 Å", "Ag1": "4 Zn at 2.61 Å, 4 Al at 3.07 Å and 4 La at 3.49 Å [distorted cuboctahedron]", "Ag2": "5 Zn (1 at 2.59 and 4 at 2.62 Å) and 4 La at 3.33 Å", "Zn1 and Zn2": "4 Ag at 2.62 Å, 4 Zn at 3.07 Å and 4 La at 3.53 Å [distorted cuboctahedron]", "Zn3": "3 Ag (1 at 2.59 and 2 at 2.61 Å), 2 Al at 2.61 Å and 4 La at 3.32 Å", "Al": "4 Zn at 2.61 Å, 4 Ag at 3.07 Å and 4 La at 3.49 Å [distorted cuboctahedron]"}, "lowest_mixture_of_other_formulas": [{"formula": "La14Ag51", "space_group": "P-6", "share_of_atoms": 0.32, "formation_energy_eV_per_atom": -0.253, "structure_is_from": "the Materials Project"}, {"formula": "LaZn4", "space_group": "Cmcm", "share_of_atoms": 0.283, "formation_energy_eV_per_atom": -0.372, "structure_is_from": "the Materials Project"}, {"formula": "LaZn2Al2", "space_group": "I4/mmm", "share_of_atoms": 0.25, "formation_energy_eV_per_atom": -0.507, "structure_is_from": "the Materials Project"}, {"formula": "LaAg2Zn3", "space_group": "P6/mmm", "share_of_atoms": 0.147, "formation_energy_eV_per_atom": -0.294, "structure_is_from": "OQMD"}], "energy_above_that_mixture_meV_per_atom": 61}, "structure": {"cell": {"a": 4.336, "c": 11.051}, "sites": [["La", "2g", 0, 0.5, 0.2475], ["Ag", "1a", 0, 0, 0], ["Ag", "2g", 0, 0.5, 0.6338], ["Zn", "1c", 0.5, 0.5, 0.5], ["Zn", "1d", 0, 0, 0.5], ["Zn", "2g", 0, 0.5, 0.8684], ["Al", "1b", 0.5, 0.5, 0]], "relaxed_in": "r²SCAN", "before_relaxation": {"source": "a calculated one from the Alexandria database", "space_group": "P-4m2", "cell": {"a": 4.284, "c": 11.565}, "sites": [["La", "2g", 0, 0.5, 0.2444], ["Ag", "1a", 0, 0, 0], ["Ag", "2g", 0, 0.5, 0.6396], ["Zn", "1c", 0.5, 0.5, 0.5], ["Zn", "1d", 0, 0, 0.5], ["Zn", "2g", 0, 0.5, 0.866], ["Al", "1b", 0.5, 0.5, 0]]}}, "notes_on_the_results": {"notes": ["DFT reaches this structure both by itself and after a learned potential has taken the relaxation's first steps. No distortion of lower symmetry was looked for, except any that an order of spins or orbitals brings, so the crystal may be unstable against one.", "No lower state came from starting with parallel or opposed spins. The first, coarse run had moments, which died in the relaxation."]}, "run_times": {"relaxation_and_ground_state": ["The learned potential PET-MAD, first guess at the structure, which DFT may not use (10 atoms): 10 s on 4 vCPUs (AMD EPYC).", "r²SCAN single point, 10 runs: from 12 s (10 atoms, 144 k-points, light settings) to 45 s (20 atoms, 72 k-points, spin-polarised, light settings) on 4 vCPUs (AMD EPYC), summing to 4.5 min.", "r²SCAN single point, 2 runs (20 atoms, 72 k-points, spin-polarised, light settings): 23 to 24 s each on 16 vCPUs (AMD EPYC).", "r²SCAN relaxation, 2 runs (10 atoms, 196 k-points, spin-polarised, 5 steps): 22 to 24 s each on 16 vCPUs (AMD EPYC).", "r²SCAN relaxation (10 atoms, 100 k-points, 4 steps): 12 s on 4 vCPUs (AMD EPYC).", "r²SCAN single point with band energies (10 atoms, 256 k-points, bands at 121 k-points): 14 s on 16 vCPUs (AMD EPYC).", "Together these used 48 vCPU-minutes."]}}